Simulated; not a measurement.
{"formula": "Ba2ZnN2", "space_group": "I4/mmm", "property": "surface energy and band edges", "of": {"face": "(1 0 1)", "termination": "Ba, with N at 0.81 Å beneath it as cut"}, "method": {"name": "r²SCAN on a slab, with HSE06 for the band edges that are marked so", "program": "dft", "known_error": "In our tests on ten faces, ionisation energies were on average 0.4 eV off in HSE06 and 0.8 in r²SCAN, and up to 1.1 and 1.7 too low (MgO), and seven faces' affinities 0.3 and 0.4 eV off on average, and up to 0.9 and 1.2; the surface energy is untested."}, "notes": ["Those differ slightly, which adds to the error of any difference between the runs, and can by itself fail a check.", "The cut breaks 14.1 Ba–N (2.96 Å) bonds per nm², for the two new faces together.", "The slab is bare and stoichiometric. A learned potential (PET-OMat) chose its cut and starting positions, from which r²SCAN relaxed it, with its middle held. A reconstruction may have been missed."], "caution": "Some of these results are doubtful; see the notes after them.", "values": {"surface_energy_J_per_m2": 0.62, "ionisation_energy_eV": 1.66, "electron_affinity_eV": 0.93, "ionisation_energy_hse06_eV": 1.96, "electron_affinity_hse06_eV": 0.69, "gap_at_face_eV": 0.72, "tensile_surface_stress_averaged_over_directions_N_per_m": 0.8, "outer_atoms_move_out_from_slab_middle_A": {"Ba": -0.1}}, "structure": {"cell": {"a": 4.175, "c": 12.904}, "sites": [["Ba", "4e", 0, 0, 0.3444], ["Zn", "2a", 0, 0, 0], ["N", "4e", 0, 0, 0.1409]], "relaxed_in": "r²SCAN", "starting_structure": "a measured one from the Crystallography Open Database", "slab": {"atoms": 30, "thickness_A": 23.8, "surface_cell": {"a": 4.18, "b": 7.1, "gamma": 107.1}}}, "ground_state": {"method": "r²SCAN", "program": "dft", "energy_above_hull_meV_per_atom": 0, "magnetic_order": "none"}, "notes_on_the_results": {"notes": ["The ionisation energy lies outside the usual range, so it may be wrong.", "The remaining notes are on the crystal's structure and ground state.", "At its size, the gap in r²SCAN is typically 20 to 40% too narrow, by our tests, and can be under half the real one."]}, "run_times": {"this_property": ["The learned potential PET-OMat, first guess at the structure, which DFT may not use (5 atoms): 9 s on 4 vCPUs (AMD EPYC).", "The learned potential PET-OMat, screening and relaxations of candidate slabs, 3 runs (at most 128 atoms): from 24 s (1 face) to 2.4 min (13 faces) on 16 vCPUs, summing to 3.4 min.", "r²SCAN relaxation in a fixed cell, 7 runs (cell with vacuum): from 14 s (25 atoms, 16 k-points, 4 steps) to 55 s (30 atoms, 45 k-points, 4 steps) on 16 vCPUs (AMD EPYC), summing to 3.1 min.", "r²SCAN single point, 6 runs: from 11 s (5 atoms, 300 k-points) to 38 s (20 atoms, 28 k-points, cell with vacuum) on 4 vCPUs (AMD EPYC), summing to 2.2 min.", "r²SCAN single point, 3 runs: from 18 s (35 atoms, 25 k-points, cell with vacuum) to 35 s (10 atoms, 1,001 k-points) on 16 vCPUs (AMD EPYC), summing to 73 s.", "r²SCAN single point with band energies, 2 runs (cell with vacuum): 37 s (35 atoms, 25 k-points, bands at 26 k-points) and 52 s (30 atoms, 28 k-points, bands at 32 k-points) on 16 vCPUs (AMD EPYC).", "r²SCAN single point with band energies (5 atoms, 147 k-points, bands at 1 k-point): 5 s on 4 vCPUs (AMD EPYC).", "HSE06 single point with band energies (5 atoms, 147 k-points, bands at 1 k-point): 14 s on 16 vCPUs (AMD EPYC).", "HSE06 single point, 2 runs (cell with vacuum): 3.9 min (25 atoms, 9 k-points) and 7.6 min (20 atoms, 16 k-points) on 16 vCPUs (AMD EPYC).", "r²SCAN single point, 2 runs (91 k-points, cell with vacuum): 47 s (20 atoms) and 79 s (30 atoms) on 16 vCPUs (AMD EPYC).", "r²SCAN single point with band energies (30 atoms, 91 k-points, bands at 35 k-points, cell with vacuum): 2.1 min on 16 vCPUs (AMD EPYC).", "Together these used 6.8 vCPU-hours.", "These runs were for 3 cuts of its faces together."]}}